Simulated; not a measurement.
{"formula": "SrCu2O2", "space_group": "I4_1/amd", "property": "point defect", "of": {"defect": "Cu vacancy"}, "method": {"name": "HSE06 supercell at one k-point, with the atoms held where r²SCAN left them after a search in PBEsol, and corrected for its size", "program": "VASP 6.6.1, with our DFT code for the band gap and the permittivities, and pydefect 0.10.1 for the correction", "known_error": "This sort of defect wasn't checked systematically, but donors' levels deeper than 0.1 eV were 0.3 eV from measured ones on average, and anion vacancies' 0.5 eV; it binds localised holes less deeply than our study in r²SCAN, by up to 2 eV in the widest gaps."}, "notes": ["Charges from +1 to −1 were calculated, in a supercell of 50 atoms whose images lie 9.8 Å apart. There, at one mean-value k-point, away from Γ, VASP relaxed nine defect structures with PBEsol, and then, with r²SCAN, the best at each charge that the defect held. A relaxation stops, often at its first step in the second functional, once it is predicted to gain under 4 meV more in the first or 8 meV in the second, and that gain is counted. One that runs out of steps may have up to 50 meV left. The size correction (after Kumagai and Oba) uses a static permittivity of 8.8 to 15.9 by axis.", "The remaining notes are on the crystal's structure and ground state.", "r²SCAN binds monovalent Cu in oxides too weakly against divalent Cu and the metal, by about 0.1 eV for each Cu atom in our test against measurement. So it makes Cu₂O unstable against CuO and Cu, though the real one is stable.", "r²SCAN puts Cu's and Ag's filled d levels too high, so such a compound's gap is typically 0.8 to 1.5 eV too narrow, and can close."], "caution": "Some of these results are doubtful; see the notes after them.", "structure": {"origin_choice": 2, "cell": {"a": 5.459, "c": 9.795}, "sites": [["Sr", "4a", 0, 0.75, 0.125], ["Cu", "8d", 0, 0, 0.5], ["O", "8e", 0, 0.25, 0.1251]], "relaxed_in": "r²SCAN", "starting_structure": "a calculated one from the Materials Project"}, "values": {"host_band_gap_eV": 3.19, "stable_charges": [0, -1], "further_charges_may_be_stable": true, "transition_levels": [{"charges": "0/-1", "above_valence_band_eV": null, "below_conduction_band_eV": null}]}, "ground_state": {"method": "r²SCAN", "program": "our DFT code", "energy_above_hull_meV_per_atom": 29, "magnetic_order": "none"}, "notes_on_the_results": {"notes": ["VASP then ran HSE06 on two of the defect's structures and on the perfect cell, with the atoms held. Those are the states that were stable in r²SCAN or might become so, and the hybrid hasn't tested any other charge. The valence-band top is the perfect cell's highest level, moved by r²SCAN's step from its k-point to the true top, and the gap of 3.2 eV is HSE06's by our DFT code.", "A carrier is widely spread in the hybrid. In so small a cell its exchange with itself and the size correction then make its level too deep, so that isn't settled. In our tests such acceptors came out 0.15 to 0.35 eV deeper than measured.", "As the Fermi level rises through the gap, the defect's charge goes from 0 to −1. (0/−1) isn't settled, and came out 0.44 eV above the valence-band top and 2.75 eV below the conduction-band bottom. No positive state was found to be stable in the gap (but no starting structure put a second hole into the first one's distortion).", "Counting from the valence-band top, the study from r²SCAN's energies, in the same gap, has (0/−1) at 0.48 eV. That study's energy at a charge of 0 isn't plain r²SCAN's, whose self-interaction tends to spread a carrier. The trapped hole's energy is taken from its orbital, as calculated in the same structure without that carrier.", "At a charge of −1, its 2 nearest O (at first 1.83 Å away) move about 0.2 Å outwards. At a charge of 0, with one unpaired electron and 42% of the atoms' spin on one Cu, its 2 nearest O (at first 1.83 Å away) move about 0.2 Å outwards.", "At a charge of 0 a carrier has a wide orbital, which in so small a cell gains up to 0.18 eV too much by exchange with itself, so it may be bound that much less. With self-interaction taken out, the study in r²SCAN traps a hole 0.48 eV from the valence-band top, at a charge of 0. Methods can differ by half an eV or more on such a carrier, even on one structure.", "HSE06 often makes so wide a gap too narrow, by a few tenths of an eV or, in the widest, by over 2 eV, so levels may lie further from one edge or both than is given, and one just inside the true gap may be missed."]}, "run_times": {"this_property": ["Our DFT code, r²SCAN single point (10 atoms, 75 k-points): 5 s on 4 vCPUs (Intel Xeon Platinum 8488C).", "Our DFT code, HSE06 single point (10 atoms, 75 k-points): 12 s on 16 vCPUs (AMD EPYC).", "Our DFT code, r²SCAN single point with band energies (10 atoms, 147 k-points, bands at 4 k-points): 7 s on 4 vCPUs (AMD EPYC).", "Our DFT code, r²SCAN DFPT Γ-point phonons, permittivity and Born charges with their ground state (10 atoms, 5×5×5 k-mesh, further k-points of its own for the field's response): 24 s on 16 vCPUs (AMD EPYC).", "pydefect, finite-size charge corrections, 12 runs: 2 to 3 s each on 4 vCPUs, summing to 27 s.", "Its runs, timed or not, include those on the perfect crystal, and the semilocal search for the defect's structures."]}}